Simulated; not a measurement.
{"formula": "NpAgSb2", "space_group": "P4/nmm", "property": "Mössbauer parameters", "of": {"nucleus": "237Np"}, "method": {"name": "r²SCAN", "program": "dft", "known_error": "In our tests its isomer shifts missed 6 measured ones by 6 mm/s on average, of a range of 92."}, "notes": ["The parameters are for atoms at rest. They are calculated with harder PAW data than usual. Velocities are for the γ ray of 59.54 keV. The coupling is eQVzz, for the ground level's tabulated quadrupole moment Q of +3886 mb (Stone, IAEA, INDC(NDS)-0833, 2021).", "The isomer shift is against NpAl₂, from the density at the nucleus by a straight line that is fitted to the measured shifts of 6 sites. So few sites, of which only one is in a metal, make the known error itself unsure. The one of Np(VI) was missed by 16 mm/s when it was left out of the fit. We haven't compared this nucleus's calculated couplings with measured ones.", "Spin–orbit coupling is left out, which can move the gradients at and beside Np and Sb. In our tests it moved some heavy elements' by next to nothing, and Bi's in Bi₂Se₃ by over half.", "The gradients are those of the magnetic state, whose order, uneven filling of the orbitals or slight distortion can give a site a gradient or an asymmetry that the structure's symmetry forbids.", "The remaining notes are on the crystal's structure and ground state.", "A partly filled 5f shell has several states in r²SCAN, and a calculation can end in one that is up to 0.1 eV per atom above the lowest, with another gap and another ranking of the magnetic orders. In our tests, r²SCAN's volumes for metals with moments on uranium, plutonium or americium ran from 6% too small to 15% too large.", "The ground state's moments on neptunium are the spins alone, without the orbital moments that spin–orbit coupling brings. The real moments on neptunium, and their order, may be quite different, and in many such metals they vanish.", "DFT can miss strong correlation in the 5f bands of neptunium, so the real states at the Fermi level may be quite different.", "r²SCAN can give a metal moments that are too large, or that the real one lacks, and can choose the wrong order."], "caution": "The crystal's structure or ground state is in some doubt; see the notes after the results.", "structure": {"origin_choice": 2, "cell": {"a": 4.346, "c": 10.728}, "sites": [["Np", "2c", 0.25, 0.25, 0.2655], ["Ag", "2a", 0.75, 0.25, 0], ["Sb", "2b", 0.75, 0.25, 0.5], ["Sb", "2c", 0.25, 0.25, 0.8226]], "relaxed_in": "r²SCAN", "starting_structure": "a calculated one from the Open Quantum Materials Database"}, "values": {"sites": {"Np": {"isomer_shift_mm_per_s": 26, "quadrupole_coupling_mm_per_s": null}}}, "ground_state": {"method": "r²SCAN", "program": "dft", "energy_above_hull_meV_per_atom": 0, "magnetic_order": "antiferromagnetic", "kind_of_order_is_decided_in_this_method": false}, "notes_on_the_results": {"notes": ["At Np the calculation gives a quadrupole coupling eQVzz of +17.53 mm/s, from Vzz = +8.96 along c and η = 0.15, with Vzz in 10²¹ V/m².", "No quadrupole coupling is given as a value, since the f shell may be partly filled, and this calculation can't be relied on for which of its orbitals are filled.", "No hyperfine field is given, since at Np it usually comes mostly from the 5f electrons' orbital moment, which needs spin–orbit coupling.", "The remaining notes are on the crystal's structure and ground state.", "The magnetic order is undecided, since the lowest states are too close to rank with confidence.", "A distortion to a lower symmetry shifts atoms by up to 0.03 Å, which is averaged out in the structure that is given."]}, "run_times": {"this_property": ["r²SCAN single point with electric field gradients (16 atoms, 480 k-points, spin-polarised, 800 eV cutoff): 12 min on 32 vCPUs (AMD EPYC).", "r²SCAN single point with electric field gradients (16 atoms, 216 k-points, spin-polarised, 800 eV cutoff): 8.3 min on 16 vCPUs (AMD EPYC).", "Together these used 8.6 vCPU-hours."]}}